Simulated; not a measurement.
{"formula": "LaTiTaGe2", "space_group": "I-4m2", "property": "magnetic ground state among collinear orders", "method": {"name": "r²SCAN", "program": "dft", "known_error": "On metals with no moment on V to Ni or in an f shell in our tests, it told rightly whether a magnet has a net moment or is an antiferromagnet in 4 of 7, gave moments to 7 of 18 that have no magnetic order, and made weak magnets' moments several times too large. Its competing phases and elements may have used any of our builds. Put on one zero, their energies agreed within 0.13 meV per atom in nine of ten, but about one magnetic run in fifty ended in another state."}, "notes": ["The values leave out spin–orbit coupling."], "structure": {"cell": {"a": 4.131, "c": 12.123}, "sites": [["La", "2a", 0, 0, 0], ["Ti", "2c", 0, 0.5, 0.25], ["Ta", "2d", 0, 0.5, 0.75], ["Ge", "4e", 0, 0, 0.3886]], "relaxed_in": "r²SCAN", "starting_structure": "a calculated one from the Alexandria database"}, "values": {"magnetic_order": "none", "kind_of_order_is_decided_in_this_method": true, "net_moment_μB_per_formula_unit": 0.0}, "ground_state": {"method": "r²SCAN", "program": "dft", "energy_above_hull_meV_per_atom": 68}, "notes_on_the_results": {"notes": ["No lower state came from starting with parallel or opposed spins."]}}